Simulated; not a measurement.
{"formula": "KCu2HfBr8", "space_group": "P-1", "property": "relaxed structure and formation energy", "method": {"name": "r²SCAN+rVV10", "program": "dft"}, "notes": ["The values with spin–orbit coupling rest on a further run, with no atom moved and the spins started along c. All the others leave it out.", "The hull is built from a list of measured and predicted phases of these elements, in the same method. Most of those were relaxed by a learned potential and then loosely by DFT, which in a few left the potential's cell as it was.", "In our tests the cohesive energies of 22 transition metals missed by 0.4 eV per atom on average, and a compound carries its elements' errors in proportion.", "A label such as Br1 counts that element's sites, in the structure's order.", "The formation energy is relative to bcc K, fcc Cu, hcp Hf and solid Br₂.", "Our list of phases has no other structure of this formula, so none was compared.", "r²SCAN binds monovalent Cu in halides too weakly against divalent Cu and the metal, by 0.3 to 0.5 eV for each Cu atom in our tests against measurement. So it makes the real CuCl, CuBr and CuI unstable, and halides with less Cu too stable.", "Its gap is called direct or indirect in the zone of the magnetic cell, which is twice as large as the crystal's primitive cell and folds its bands.", "Without a U, the gap in r²SCAN+rVV10 of a compound with moments on an open d shell can be several times too narrow.", "r²SCAN+rVV10 can choose the wrong magnetic order, or give one to a crystal that really has none."], "values": {"formation_energy_eV_per_atom": -1.136, "energy_above_hull_meV_per_atom": 47, "cohesive_energy_eV_per_atom": 3.45, "band_gap_eV": 0.38, "gap_is_direct": false, "least_direct_gap_eV": 0.41, "density_g_per_cm3": 4.55, "volume_Å3_per_atom": 29.94, "magnetic_order": "antiferromagnetic", "kind_of_order_is_decided_in_this_method": true, "net_moment_μB_per_formula_unit": 0.0, "formation_energy_with_spin_orbit_eV_per_atom": -1.133, "band_gap_with_spin_orbit_eV": 0.38, "dimensions_of_bonding": 3, "is_polar": false, "nearest_neighbours_Å": {"Cu–Br": 2.35, "Hf–Br": 2.56, "K–Br": 3.2}, "neighbours": {"K": "8 Br (6 at 3.20 to 3.41 and 2 at 4.00 Å) [2 more Br at 4.38 Å]", "Cu": "4 Br at 2.35 to 2.60 Å [CuBr₄, with angles of 97 to 145°]", "Hf": "6 Br (2 at 2.56, 2 at 2.63 and 2 at 2.65 Å) [HfBr₆ octahedron]", "Br1": "1 Cu at 2.60 Å, 1 Hf at 2.65 Å (Cu–Br–Hf 121°) and 1 K at 3.41 Å", "Br2": "1 Hf at 2.56 Å and 1 K at 3.20 Å", "Br3": "1 Cu at 2.39 Å and 1 Hf at 2.63 Å (Cu–Br–Hf 107°)", "Br4": "2 Cu at 2.35 and 2.42 Å (83° apart) and 2 K at 3.31 and 4.00 Å"}, "shortest_distances_of_other_pairs_Å": {"Cu–Cu": 3.16}, "lowest_mixture_of_other_formulas": [{"formula": "K2HfBr6", "space_group": "P2_1/c", "share_of_atoms": 0.375, "formation_energy_eV_per_atom": -1.826, "structure_is_from": "Alexandria"}, {"formula": "Cu3Br4", "space_group": "P-43m", "share_of_atoms": 0.292, "formation_energy_eV_per_atom": -0.405, "structure_is_from": "OQMD"}, {"formula": "HfBr4", "space_group": "P2/c", "share_of_atoms": 0.208, "formation_energy_eV_per_atom": -1.57, "structure_is_by_analogy": true}, {"formula": "CuBr2", "space_group": "C2/m", "share_of_atoms": 0.125, "formation_energy_eV_per_atom": -0.422, "structure_is_from": "the Materials Project"}], "energy_above_that_mixture_meV_per_atom": 47}, "structure": {"cell": {"a": 6.465, "b": 6.843, "c": 8.823, "alpha": 69.69, "beta": 80.46, "gamma": 81.45}, "sites": [["K", "1a", 0, 0, 0], ["Cu", "2i", 0.5218, 0.4776, 0.1812], ["Hf", "1g", 0, 0.5, 0.5], ["Br", "2i", 0.0922, 0.5042, 0.781], ["Br", "2i", 0.1447, 0.8554, 0.3551], ["Br", "2i", 0.3714, 0.2981, 0.4518], ["Br", "2i", 0.4857, 0.7779, 0.9504]], "relaxed_in": "r²SCAN+rVV10", "before_relaxation": {"source": "a calculated one from the Alexandria database", "space_group": "P-1", "cell": {"a": 6.743, "b": 7.031, "c": 8.973, "alpha": 71.61, "beta": 81.8, "gamma": 83.74}, "sites": [["K", "1a", 0, 0, 0], ["Cu", "2i", 0.498, 0.4769, 0.1788], ["Hf", "1g", 0, 0.5, 0.5], ["Br", "2i", 0.1141, 0.5037, 0.77], ["Br", "2i", 0.1418, 0.8447, 0.3585], ["Br", "2i", 0.3523, 0.3091, 0.4387], ["Br", "2i", 0.4935, 0.7727, 0.9627]]}}, "notes_on_the_results": {"notes": ["DFT reaches this structure both by itself and after a learned potential has taken the relaxation's first steps. No distortion of lower symmetry was looked for, except any that an order of spins or orbitals brings, so the crystal may be unstable against one.", "Through its 4 Br, Cu shares an edge with 1 Cu, and corners with 2 Hf. Through its 6 Br, Hf shares corners with 4 Cu. That count leaves out K."], "on_the_method": {"known_error": "On compounds with a large volume per atom in our tests, it missed measured formation enthalpies by 0.06 eV per atom and volumes by 1.7% on average. Its competing phases and elements may have used any of our builds. Put on one zero, their energies agreed within 0.13 meV per atom in nine of ten, but about one magnetic run in fifty ended in another state."}}, "run_times": {"relaxation_and_ground_state": ["The learned potential PET-MAD, first guess at the structure, which DFT may not use (12 atoms): 11 s on 4 vCPUs (Intel Xeon).", "r²SCAN+rVV10 single point, 30 runs: from 4 s (12 atoms, 60 k-points, light settings) to 70 s (24 atoms, 60 k-points, spin-polarised) on 16 vCPUs, summing to 13 min.", "r²SCAN+rVV10 relaxation, 2 runs (12 atoms, spin-polarised): 23 s (120 k-points, 7 steps) and 25 s (32 k-points, 6 steps) on 16 vCPUs.", "r²SCAN+rVV10 single point with band energies, 3 runs (24 atoms, spin-polarised): from 12 s (18 k-points, bands at 12 k-points) to 2.8 min (60 k-points, bands at 118 k-points) on 16 vCPUs, summing to 3.5 min.", "r²SCAN+rVV10+SOC single point with band energies (24 atoms, 18 k-points, bands at 12 k-points): 95 s on 16 vCPUs (Intel Xeon).", "Together these used 4.9 vCPU-hours."]}}